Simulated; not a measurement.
{"material": "amorphous SiO₂/largely crystalline HfO₂ with an oxide layer of 75% P and 25% Zr", "family": "dipole layers between amorphous silica and largely crystalline hafnia", "design": {"dopant": "Zr", "codopant": "P", "share": 75}, "added_cations_1e14_per_cm2": {"P": 5.44, "Zr": 1.81}, "method": "Learned potentials made this structure. NEP89 quenched the two films, and PET-MAD relaxed them, and then, with every mass set to 25 u, melted the middle of the stack at 5000 K, held it at 3200 K for 4.5 ps, cooled it to 1400 K in 9 ps and then to 100 K, and relaxed it. r²SCAN at 500 eV (PAW, Γ point, dipole correction) then relaxed it for up to 12 steps, towards 0.12 eV/Å. Atoms tagged 0 stayed where the potentials put them, and those tagged 2 moved as one body. The undoped stacks' and crystalline oxides' values were calculated beforehand in the DFT code, with the same PAW files. A threshold shift is the vacuum step of a blank, which is the same stack with a layer of HfO₂, less this stack's. In trials with P alone, no chain of bonds joined the silica to the hafnia in 3 of 16 cells. The shift of such a cell is that of two separate faces with the oxide between them, and not of a bonded gate stack.", "check_against_measurements": "This method missed its check: for six elements, differences between mean shifts were 0.32 V off, where 0.25 was allowed and predicting no change gives 0.44. That supports a large change's direction, and not its size. The other quantities are unchecked. No measured shift was compared for P. No measured shift was compared for Zr.", "limits": "There is no silicon channel, gate metal or fixed charge, and the layer was put at the interface by hand. The potentials have no explicit long-range electrostatics. PET-MAD's energies favour large dipoles more than r²SCAN's do, so it probably exaggerates differences between layers. The slab's free faces can set its gap. The melt's height is fixed by an assumed volume for each oxide, which the added thickness mostly repeats.", "note": "This is one small glass. Its step scatters from glass to glass by 0.6 to 1.2 V, depending on the layer, so only the mean of many is a prediction. A state's shares are as the DFT code divides it among the atoms, and another division would give other shares.", "zero_of_the_shifts": "The blank only adds HfO₂ to HfO₂, which should shift nothing, yet its vacuum step lies 0.26 ± 0.05 V from that of the stack with no layer, for an unknown cause. So the zero of these shifts is unsure by about that much, and those from the blank were mostly more negative than the measured ones.", "threshold_shift_of_all_cells_V": {"mean": -0.471, "standard_error": 0.108, "cells": 128, "mean_from_the_stack_with_no_layer": -0.206}, "r2SCAN": {"vacuum_step_hafnia_less_silica_eV": -1.308, "slab_gap_eV": 4.181, "highest_filled_state_shares": {"O": 0.95, "Si": 0.01, "Hf": 0.03, "P": 0.0, "Zr": 0.0}, "lowest_empty_state_shares": {"O": 0.39, "Si": 0.0, "Hf": 0.6, "P": 0.0, "Zr": 0.0}, "threshold_shift_V": -0.031, "largest_force_left_eV_per_angstrom": 0.11, "dopants": {"P": {"effective_coordination_number": 3.91, "oxygen_bond_angstrom": 1.535, "share_of_its_oxygens_on_Si": 0.38, "share_of_its_oxygens_on_Hf": 0.38}, "Zr": {"effective_coordination_number": 5.72, "oxygen_bond_angstrom": 2.103, "share_of_its_oxygens_on_Si": 0.36, "share_of_its_oxygens_on_Hf": 0.45}}, "Si_O_Si_bridges": 40, "oxygens_on_one_Si": 16, "O_O_bonds": 0}, "structure_from_the_learned_potentials": {"cell_angstrom": [10.5, 10.5, 31.0], "elements": "O Si O O O O Si O O O Si O O O Si O O Si O Si O Si O O O Si O Si Si O Si Si O O O O Si O O O O O Si O O O O O Si Si Si Si O O O O O O O O Si O O Si Si Si O O Si O Si O Hf O O O Hf Hf Hf O O O Hf Hf O O O Hf Hf O O Hf O O O O Hf O O Hf Hf Hf O O O O O O Hf O Hf O O O O O Hf O Hf Hf O Hf O Hf O O O O O O Hf O Hf O O O O O Hf Hf O O O O O P O O O P P O Zr O O O P O O O O O P P O O O O O O Zr", "tags": "101011110110010110111010100010111101110000100001001010100100000101101100222222211122122112121111122112221122211121212121212121212211221212111211111111111111111111111111111", "positions_angstrom": [[10.385, 0.506, 12.506], [9.276, 6.598, 9.213], [2.966, 10.454, 12.081], [2.996, 5.014, 5.496], [8.41, 6.057, 10.524], [4.293, 0.174, 14.14], [0.333, 4.374, 16.081], [1.882, 0.264, 14.454], [1.563, 6.036, 7.227], [1.117, 9.364, 10.739], [2.575, 4.598, 12.172], [9.256, 2.443, 7.78], [2.486, 1.594, 9.22], [9.615, 8.541, 12.512], [8.118, 1.306, 7.669], [2.818, 8.538, 13.685], [3.362, 5.94, 12.666], [5.619, 5.34, 8.767], [7.115, 0.988, 11.632], [2.768, 9.458, 10.744], [9.664, 1.005, 15.696], [3.418, 9.474, 7.75], [7.38, 3.641, 11.645], [8.483, 7.932, 8.694], [7.767, 2.12, 13.871], [4.455, 5.193, 6.199], [5.246, 6.572, 5.836], [1.819, 4.564, 6.563], [8.226, 0.923, 14.856], [4.248, 5.209, 7.856], [6.867, 2.349, 12.503], [1.826, 2.923, 9.977], [2.817, 3.47, 13.285], [9.293, 2.126, 10.786], [0.328, 7.123, 9.159], [6.634, 5.837, 12.651], [10.376, 2.036, 11.986], [3.447, 8.06, 11.219], [0.644, 3.569, 9.067], [4.739, 2.2, 7.913], [10.146, 8.079, 6.785], [4.772, 8.794, 7.174], [10.214, 9.714, 11.518], [6.522, 4.073, 8.248], [7.016, 1.912, 6.635], [3.622, 9.763, 9.352], [6.17, 6.789, 8.294], [9.067, 10.096, 10.42], [5.922, 2.996, 7.157], [5.887, 7.631, 6.921], [8.174, 0.975, 10.446], [8.675, 8.676, 7.269], [5.179, 7.779, 13.335], [8.685, 10.321, 7.318], [1.3, 2.245, 11.32], [0.257, 4.085, 6.46], [2.465, 3.141, 7.084], [9.934, 8.545, 15.064], [2.119, 8.528, 7.603], [7.323, 1.287, 9.084], [10.026, 3.853, 7.914], [3.101, 0.407, 7.017], [5.366, 3.873, 5.897], [6.416, 6.857, 13.824], [0.922, 7.451, 7.666], [7.199, 5.216, 11.286], [0.597, 5.058, 14.588], [9.201, 5.213, 8.314], [3.722, 7.503, 12.711], [5.82, 5.323, 10.356], [3.167, 1.871, 7.765], [7.318, 8.254, 6.431], [9.688, 2.463, 23.975], [8.333, 9.467, 25.435], [3.082, 5.963, 25.445], [8.332, 5.962, 25.436], [9.7, 5.962, 23.968], [7.031, 4.21, 25.074], [9.7, 9.464, 23.966], [1.343, 2.98, 20.981], [4.288, 9.287, 21.855], [6.743, 1.522, 20.574], [1.786, 7.712, 25.075], [7.038, 7.713, 25.066], [9.686, 9.603, 21.703], [8.274, 0.727, 23.485], [5.883, 2.465, 25.503], [2.754, 3.63, 17.453], [6.442, 7.59, 21.712], [3.024, 4.205, 23.494], [9.781, 5.815, 21.807], [1.778, 0.715, 25.082], [1.265, 5.003, 17.274], [6.777, 9.7, 21.686], [8.814, 2.454, 18.167], [1.899, 10.353, 19.928], [8.722, 0.538, 17.539], [0.63, 2.463, 25.504], [5.553, 4.211, 23.69], [5.158, 0.627, 21.203], [3.046, 3.819, 21.126], [4.448, 5.963, 23.972], [0.304, 4.21, 23.692], [5.892, 5.968, 25.495], [0.977, 5.04, 12.158], [9.204, 2.522, 21.665], [3.037, 7.715, 23.49], [5.552, 0.717, 23.69], [4.436, 2.464, 23.981], [2.237, 5.729, 20.906], [0.096, 9.464, 19.873], [4.63, 6.485, 21.701], [5.894, 9.462, 25.496], [3.996, 5.035, 16.467], [5.563, 7.715, 23.678], [3.527, 3.769, 19.252], [7.031, 0.716, 25.074], [7.145, 5.871, 22.045], [4.448, 9.465, 23.974], [10.446, 2.518, 19.638], [3.074, 2.466, 25.463], [3.105, 7.716, 21.272], [8.275, 4.204, 23.486], [8.26, 4.42, 21.336], [0.641, 5.967, 25.499], [1.131, 7.946, 20.776], [3.082, 9.466, 25.446], [4.346, 2.391, 21.844], [0.304, 0.717, 23.691], [3.023, 0.727, 23.496], [8.052, 4.389, 17.972], [9.623, 7.631, 19.315], [1.78, 4.21, 25.081], [8.325, 2.465, 25.454], [7.756, 7.717, 14.069], [0.315, 7.714, 23.682], [9.293, 4.472, 16.401], [8.288, 7.715, 23.481], [8.26, 0.604, 21.436], [0.385, 6.108, 20.279], [9.443, 0.673, 19.747], [0.64, 9.46, 25.498], [1.336, 2.192, 18.267], [0.103, 10.25, 17.753], [6.33, 4.397, 17.008], [2.99, 10.097, 13.638], [8.05, 9.128, 18.137], [1.018, 2.908, 15.89], [10.226, 3.137, 13.174], [8.972, 8.693, 13.977], [8.139, 7.711, 18.692], [3.358, 2.113, 16.247], [4.057, 2.315, 14.286], [3.441, 8.494, 19.368], [5.951, 6.15, 15.242], [2.747, 10.176, 17.54], [10.387, 4.724, 13.244], [2.817, 4.092, 10.611], [9.13, 5.423, 13.033], [7.279, 0.716, 16.15], [5.387, 3.753, 14.844], [9.792, 4.491, 19.553], [3.1, 9.966, 18.992], [5.393, 4.838, 15.9], [4.287, 0.35, 19.426], [8.028, 6.531, 17.776], [8.239, 10.078, 13.909], [5.309, 2.353, 12.758], [7.126, 7.599, 19.828], [7.18, 4.321, 19.759], [1.3, 0.946, 16.464]]}, "structure_after_r2SCAN": {"cell_angstrom": [10.5, 10.5, 31.0], "elements": "O Si O O O O Si O O O Si O O O Si O O Si O Si O Si O O O Si O Si Si O Si Si O O O O Si O O O O O Si O O O O O Si Si Si Si O O O O O O O O Si O O Si Si Si O O Si O Si O Hf O O O Hf Hf Hf O O O Hf Hf O O O Hf Hf O O Hf O O O O Hf O O Hf Hf Hf O O O O O O Hf O Hf O O O O O Hf O Hf Hf O Hf O Hf O O O O O O Hf O Hf O O O O O Hf Hf O O O O O P O O O P P O Zr O O O P O O O O O P P O O O O O O Zr", "tags": "101011110110010110111010100010111101110000100001001010100100000101101100222222211122122112121111122112221122211121212121212121212211221212111211111111111111111111111111111", "positions_angstrom": [[10.354, 0.588, 12.5], [9.276, 6.598, 9.213], [3.0, 10.485, 12.056], [2.996, 5.014, 5.496], [8.38, 6.087, 10.498], [4.306, 0.234, 14.132], [0.326, 4.611, 15.966], [1.885, 0.338, 14.39], [1.563, 6.036, 7.227], [1.098, 9.455, 10.717], [2.592, 4.648, 12.11], [9.256, 2.443, 7.78], [2.486, 1.594, 9.22], [9.648, 8.621, 12.53], [8.118, 1.306, 7.669], [2.845, 8.592, 13.676], [3.379, 5.977, 12.64], [5.619, 5.34, 8.767], [7.103, 1.017, 11.616], [2.745, 9.5, 10.727], [9.658, 1.176, 15.596], [3.418, 9.474, 7.75], [7.375, 3.673, 11.561], [8.483, 7.932, 8.694], [7.763, 2.226, 13.78], [4.455, 5.193, 6.199], [5.246, 6.572, 5.836], [1.819, 4.564, 6.563], [8.22, 1.051, 14.781], [4.248, 5.209, 7.856], [6.843, 2.406, 12.43], [1.841, 2.936, 9.964], [2.791, 3.525, 13.237], [9.283, 2.164, 10.752], [0.328, 7.123, 9.159], [6.636, 5.842, 12.646], [10.366, 2.11, 11.955], [3.342, 8.066, 11.184], [0.644, 3.569, 9.067], [4.739, 2.2, 7.913], [10.146, 8.079, 6.785], [4.772, 8.794, 7.174], [10.209, 9.789, 11.52], [6.522, 4.073, 8.248], [7.016, 1.912, 6.635], [3.622, 9.763, 9.352], [6.17, 6.789, 8.294], [9.054, 10.123, 10.421], [5.922, 2.996, 7.157], [5.887, 7.631, 6.921], [8.17, 0.998, 10.441], [8.675, 8.676, 7.269], [5.196, 7.862, 13.172], [8.685, 10.321, 7.318], [1.302, 2.277, 11.307], [0.257, 4.085, 6.46], [2.465, 3.141, 7.084], [9.892, 8.587, 15.077], [2.119, 8.528, 7.603], [7.323, 1.287, 9.084], [10.026, 3.853, 7.914], [3.101, 0.407, 7.017], [5.366, 3.873, 5.897], [6.412, 6.953, 13.732], [0.922, 7.451, 7.666], [7.18, 5.252, 11.261], [0.641, 5.218, 14.453], [9.201, 5.213, 8.314], [3.702, 7.549, 12.663], [5.785, 5.352, 10.355], [3.167, 1.871, 7.765], [7.318, 8.254, 6.431], [9.68, 2.837, 23.814], [8.325, 9.841, 25.275], [3.074, 6.337, 25.284], [8.324, 6.336, 25.276], [9.692, 6.336, 23.807], [7.023, 4.584, 24.913], [9.692, 9.838, 23.806], [1.347, 3.379, 20.828], [4.289, 9.648, 21.691], [6.754, 1.827, 20.347], [1.778, 8.087, 24.914], [7.03, 8.088, 24.906], [9.676, 9.951, 21.559], [8.266, 1.101, 23.324], [5.875, 2.839, 25.342], [2.717, 3.84, 17.328], [6.438, 7.955, 21.562], [3.016, 4.579, 23.333], [9.808, 6.178, 21.639], [1.77, 1.089, 24.921], [1.266, 5.244, 17.151], [6.776, 10.061, 21.541], [8.801, 2.778, 18.045], [1.939, 10.62, 19.783], [8.71, 0.844, 17.461], [0.622, 2.837, 25.344], [5.545, 4.585, 23.529], [5.161, 0.98, 21.027], [3.071, 4.174, 20.964], [4.44, 6.337, 23.812], [0.296, 4.585, 23.531], [5.884, 6.342, 25.334], [0.996, 5.101, 12.036], [9.191, 2.89, 21.501], [3.029, 8.089, 23.33], [5.544, 1.091, 23.53], [4.428, 2.838, 23.821], [2.271, 6.077, 20.731], [0.113, 9.775, 19.736], [4.634, 6.838, 21.556], [5.886, 9.836, 25.336], [3.982, 5.199, 16.345], [5.555, 8.089, 23.518], [3.523, 4.031, 19.099], [7.023, 1.09, 24.913], [7.151, 6.249, 21.923], [4.44, 9.839, 23.814], [10.43, 2.869, 19.521], [3.066, 2.84, 25.302], [3.108, 8.06, 21.123], [8.267, 4.578, 23.325], [8.266, 4.815, 21.19], [0.633, 6.341, 25.338], [1.131, 8.263, 20.637], [3.074, 9.84, 25.286], [4.364, 2.742, 21.683], [0.296, 1.092, 23.53], [3.015, 1.101, 23.335], [8.05, 4.701, 17.839], [9.666, 7.936, 19.125], [1.772, 4.584, 24.92], [8.317, 2.839, 25.293], [7.737, 7.817, 13.979], [0.307, 8.088, 23.521], [9.284, 4.771, 16.255], [8.28, 8.089, 23.32], [8.259, 0.958, 21.278], [0.418, 6.426, 20.106], [9.472, 1.008, 19.614], [0.632, 9.834, 25.337], [1.318, 2.419, 18.181], [0.09, 10.498, 17.662], [6.322, 4.557, 16.897], [3.011, 10.154, 13.618], [8.052, 9.436, 18.011], [0.971, 3.122, 15.822], [10.232, 3.246, 13.113], [8.964, 8.778, 13.971], [8.171, 8.014, 18.54], [3.304, 2.292, 16.15], [4.064, 2.4, 14.221], [3.491, 8.774, 19.214], [5.92, 6.298, 15.156], [2.749, 10.401, 17.389], [10.41, 4.83, 13.137], [2.851, 4.105, 10.566], [9.153, 5.525, 12.926], [7.264, 0.942, 16.077], [5.366, 3.886, 14.737], [9.786, 4.845, 19.384], [3.133, 10.238, 18.838], [5.375, 4.974, 15.79], [4.308, 0.65, 19.243], [8.021, 6.847, 17.614], [8.237, 10.164, 13.902], [5.282, 2.421, 12.669], [7.2, 7.902, 19.709], [7.179, 4.68, 19.626], [1.292, 1.152, 16.368]]}, "run_times": ["melt and quench of 2 cells with the learned potential PET-MAD, 64 runs (171 atoms): 2,041 to 5,690 s each on 4 vCPUs (AMD EPYC, Intel Xeon).", "r²SCAN relaxation, 128 runs (171 atoms): 149 to 889 s each on 16 vCPUs (AMD EPYC, Intel Xeon).", "HSE06 single point, 4 runs (171 atoms): 454 to 640 s each on 16 vCPUs (AMD EPYC, Intel Xeon)."]}